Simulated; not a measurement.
{"formula": "Ni5GaBi", "space_group": "P4/mmm", "property": "relaxed structure and formation energy", "method": {"name": "r²SCAN", "program": "our DFT code", "known_error": "On alloys and other crystals with few anions or none in our tests, it missed measured formation enthalpies by 0.05 eV per atom and volumes by 1.5% on average. Its competing phases and elements may have used any of our builds. Put on one zero, their energies agreed within 0.13 meV per atom in nine of ten, but about one magnetic run in fifty ended in another state."}, "notes": ["A learned potential took the relaxation's first steps, and DFT finished it. No distortion of lower symmetry was looked for, except any that an order of spins or orbitals brings, so the crystal may be unstable against one.", "The values with spin–orbit coupling rest on a further run, with no atom moved. All the others leave it out. In our tests on six compounds, our DFT code and VASP differed by 0.01 eV per atom on average in the coupling's effect on the formation energy.", "The hull is built from a list of measured and predicted phases of these elements, in the same method. Most of those were relaxed by a learned potential and then loosely by DFT, which in a few left the potential's cell as it was.", "In our tests the cohesive energies of 22 transition metals missed by 0.4 eV per atom on average, and a compound carries its elements' errors in proportion.", "Without spin–orbit coupling, which lowers free atoms of Tl, Pb, Bi and Po, the cohesive energy is too high.", "The states at the Fermi level are averaged over about 0.1 eV.", "A label such as Ni1 counts that element's sites, in the structure's order.", "Our list of phases has no other structure of this formula, so none was compared."], "structure": {"cell": {"a": 3.608, "c": 7.228}, "sites": [["Ni", "1a", 0, 0, 0], ["Ni", "4i", 0, 0.5, 0.2327], ["Ga", "1c", 0.5, 0.5, 0], ["Bi", "1b", 0, 0, 0.5]], "relaxed_in": "r²SCAN", "before_relaxation": {"source": "a calculated one from the Open Quantum Materials Database", "space_group": "P4/mmm", "cell": {"a": 3.667, "c": 7.23}, "sites": [["Ni", "1a", 0, 0, 0], ["Ni", "4i", 0, 0.5, 0.232], ["Ga", "1c", 0.5, 0.5, 0], ["Bi", "1b", 0, 0, 0.5]]}}, "values": {"formation_energy_eV_per_atom": -0.053, "energy_above_hull_meV_per_atom": 106, "cohesive_energy_eV_per_atom": 4.11, "band_gap_eV": 0.0, "states_at_fermi_level_per_eV_per_atom": 0.5, "unenhanced_sommerfeld_coefficient_mJ_per_K2_per_mol_of_atoms": 1.18, "density_g_per_cm3": 10.1, "volume_Å3_per_atom": 13.44, "magnetic_order": "none", "formation_energy_with_spin_orbit_eV_per_atom": -0.034, "band_gap_with_spin_orbit_eV": 0.0, "states_at_fermi_level_with_spin_orbit_per_eV_per_atom": 0.52, "dimensions_of_bonding": 3, "is_polar": false, "nearest_neighbours_Å": {"Ni–Ga": 2.47, "Ni–Ni": 2.47, "Ni–Bi": 2.64}, "neighbours": {"Ni1": "8 Ni at 2.47 Å and 4 Ga at 2.55 Å [cuboctahedron]", "Ni2": "6 Ni (2 at 2.47 and 4 at 2.55 Å), 2 Ga at 2.47 Å and 2 Bi at 2.64 Å", "Ga": "12 Ni (8 at 2.47 and 4 at 2.55 Å) [cuboctahedron]", "Bi": "8 Ni at 2.64 Å"}, "shortest_distances_of_other_pairs_Å": {"Ga–Ga": 3.61, "Bi–Bi": 3.61}, "lowest_mixture_of_other_formulas": [{"formula": "Ni3Ga", "space_group": "Pm-3m", "share_of_atoms": 0.571, "formation_energy_eV_per_atom": -0.278, "structure_is_from": "the Materials Project"}, {"formula": "Ni", "share_of_atoms": 0.286}, {"formula": "Bi", "share_of_atoms": 0.143}], "energy_above_that_mixture_meV_per_atom": 106}, "notes_on_the_results": {"notes": ["The formation energy is relative to ferromagnetic fcc Ni, α-Ga and rhombohedral Bi.", "No lower state came from starting with parallel or opposed spins."]}, "run_times": {"relaxation_and_ground_state": ["The learned potential PET-OMat, first guess at the structure, which DFT may not use (7 atoms): 9 s on 4 vCPUs (Intel Xeon).", "Our DFT code, r²SCAN single point, 11 runs: from 5 s (7 atoms, 392 k-points, light settings) to 41 s (14 atoms, 196 k-points, spin-polarised, light settings) on 4 vCPUs (Intel Xeon), summing to 3.4 min.", "Our DFT code, r²SCAN single point (14 atoms, 192 k-points, spin-polarised, light settings): 15 s on 16 vCPUs (Intel Xeon).", "Our DFT code, r²SCAN relaxation (7 atoms, 384 k-points, 6 steps): 26 s on 4 vCPUs (Intel Xeon).", "Our DFT code, r²SCAN single point with band energies (7 atoms, 486 k-points, bands at 234 k-points): 35 s on 4 vCPUs (Intel Xeon).", "Our DFT code, r²SCAN single point with density of states (7 atoms, 216 k-points, 1,728-point k-mesh for the density of states): 26 s on 4 vCPUs (Intel Xeon).", "Our DFT code, r²SCAN+SOC single point with density of states (7 atoms, 216 k-points, 1,728-point k-mesh for the density of states): 16 s on 16 vCPUs (Intel Xeon).", "Together these used 28 vCPU-minutes."]}}